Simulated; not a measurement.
{"formula": "YCuSe2", "space_group": "P2/m", "property": "point defect", "of": {"defect": "N on Se's site", "site": ["Se", "2n", 0.2557, 0.5, 0.1711]}, "method": {"name": "r²SCAN supercell at one k-point, searched from several starting structures in PBEsol, corrected for its size, and set against HSE06's band edges", "program": "VASP 6.6.1, with our DFT code for the band edges and the permittivity, and pydefect 0.10.1 for the correction", "known_error": "Twenty-four acceptors' levels were 0.26 eV from measured ones on average, and mostly too deep; formation energies were 0.5 eV off for Schottky and Frenkel pairs, nearly all in halides, and a like calculation of neutral oxygen vacancies was 0.8 eV off."}, "notes": ["Charges from +1 to −1 were calculated, in a supercell of 48 atoms whose images lie 9.5 Å apart. There, at one mean-value k-point, away from Γ, VASP relaxed nine defect structures with PBEsol, and then, with r²SCAN, the best at each charge that the defect held. A relaxation stops, often at its first step in the second functional, once it is predicted to gain under 4 meV more in the first or 8 meV in the second, and that gain is counted. One that runs out of steps may have up to 50 meV left. The size correction (after Kumagai and Oba) uses a static permittivity of 11.6 to 17.1 by axis. Of two sites it is on the one that is lowest at a charge of −1, by 0.01 eV in PBEsol. Its other charges were started only there, and on another site its levels may differ.", "N₂ is taken as no richer than at 1000 K and 1 bar, and all else is at 0 K.", "Only the nearest neighbours are listed, so longer bonds may be left out.", "The remaining notes are on the crystal's structure and ground state.", "r²SCAN puts Cu's and Ag's filled d levels too high, so such a compound's gap is typically 0.6 to 1.1 eV too narrow, and can close."], "caution": "Some of these results are doubtful; see the notes after them.", "values": {"host_band_gap_eV": 1.61, "stable_charges": [0, -1], "transition_levels": [{"charges": "0/-1", "above_valence_band_eV": 0.03, "below_conduction_band_eV": 1.58, "kind": "shallow acceptor"}], "formation_energy_with_fermi_level_at_valence_band_top_eV": {"0": 3.05, "-1": 3.08}, "formation_energy_with_fermi_level_in_mid_gap_eV": 2.28, "growth_for_these_energies": {"favours_the_defect": "most", "chemical_potentials_from_elements_at_0_K_eV": {"N": -1.03, "Se": -0.48}, "in_equilibrium_with": ["the phases into which the crystal would decompose, in its place", "elemental Cu", "N₂ gas at 1000 K and 1 bar", "solid Cu₃Se₂ from the Materials Project"]}}, "structure": {"cell": {"a": 6.448, "b": 4.07, "c": 7.048, "beta": 91.22}, "sites": [["Y", "1a", 0, 0, 0], ["Y", "1f", 0, 0.5, 0.5], ["Cu", "2m", 0.3663, 0, 0.3397], ["Se", "2m", 0.2532, 0, 0.6718], ["Se", "2n", 0.2557, 0.5, 0.1711]], "relaxed_in": "r²SCAN", "starting_structure": "a calculated one from the Alexandria database"}, "ground_state": {"method": "r²SCAN", "program": "our DFT code", "energy_above_hull_meV_per_atom": 7, "magnetic_order": "none"}, "notes_on_the_results": {"notes": ["Aligned by the mean electrostatic potential, HSE06's valence-band top lies 0.48 eV below r²SCAN's, and its conduction-band bottom 0.07 eV above r²SCAN's, whose gap is 1.05 eV with the supercell's settings. Unless it is said below, a deep level stays put while those edges move, so its depth changes by that edge's shift.", "The level (0/−1) is shallow: no deeper state of its hole was found by a search that began in PBEsol, and a hydrogen-like model with a calculated band mass of 0.5 free-electron masses binds it by roughly 0.03 eV.", "At a charge of −1, it has 2 Cu at 2.03 Å and 3 Y at 2.31 to 2.35 Å, where Se had 2 Cu at 2.45 Å and 3 Y at 2.87 Å, and lies 0.6 Å off the site, and 2 Cu atoms have moved 0.7 to 0.8 Å towards the defect's site.", "These energies put the crystal 7 meV per atom above its competing phases of other formulas, which is within the functional's error, so it is taken as level with them, which narrows the chemical potentials' range or fixes them.", "Another form of this crystal is 4 meV per atom lower, so this one may be unstable to a distortion that this supercell can't hold."]}, "run_times": {"this_property": ["Our DFT code, r²SCAN single point (8 atoms, 48 k-points): 9 s on 4 vCPUs (Intel Xeon).", "Our DFT code, HSE06 single point with band energies (8 atoms, 105 k-points, bands at 3 k-points): 3.4 min on 16 vCPUs (Intel Xeon).", "Our DFT code, r²SCAN single point with band energies (8 atoms, 96 k-points, bands at 4 k-points): 24 s on 4 vCPUs (Intel Xeon).", "Our DFT code, r²SCAN DFPT Γ-point phonons, permittivity and Born charges with their ground state (8 atoms, 128 k-points, 432-point k-mesh for the density and further k-points of its own for the field's response): 4.1 min on 16 vCPUs (Intel Xeon).", "pydefect, finite-size charge corrections, 8 runs: 2 to 3 s each on 4 vCPUs (AMD EPYC), summing to 21 s.", "Its runs, timed or not, include those on the perfect crystal, and any on an element, but not those behind its hull of competing phases."]}}